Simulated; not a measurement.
{"what": "Decomposition of WO2Br in the gas", "formula": "WO2Br", "about": "The first step by which one uncharged molecule falls into two, in the gas, which competes with atomic layer deposition. Routes of several steps, chains of radicals, reactions between molecules and those on surfaces weren't searched, and any of them can be far faster. The molecule is a precursor, a co-reactant or a possible by-product of a cycle that deposits a conductor, and may never have been made. Formulas show which atoms are joined, and no multiple bonds.", "method": {"program": "The DFT code, in Gaussian basis sets, with all electrons and scalar relativity (X2C), but for the values that are marked as in plane waves.", "search": "The learned potential OrbMol-v2 searched each species' shapes, conformers and spins. It also ranked the breaking of every bond outside a ring, and the usual eliminations, in which an atom or group moves through a ring of up to six to another that then leaves. It sought the saddles of up to six with low products. DFT followed the loss of each ligand from a metal, and what the potential found likeliest of the rest. Retro-ene steps, those that break two bonds of a ring, and most within one alkyl group weren't searched.", "structures": "The lowest few forms of each low spin, and the saddles, were relaxed in PBE0-D3(BJ), which also gave the harmonic vibrations. That used x2c-TZVPPall on C and H, and the energies' basis on other atoms.", "energies": "Single points on those structures, each with a search for lower electronic states, in x2c-TZVPPall (quadruple zeta from K on) with added diffuse functions, and with no counterpoise correction. Open shells are unrestricted, and so is a singlet where that lowers it. Each species has the spin that is lowest in ωB97M-V, which is the main method, and a saddle has the molecule's. ωB97M(2) is a double hybrid, which can fail badly for a partly filled d shell.", "CCSD(T)": "On restricted Hartree–Fock orbitals, in x2c-TZVPPall, plus MP2's change on going to x2c-QZVPPall with added diffuse functions. Hf to Hg instead have cc-pwCVTZ-PP and cc-pwCVQZ-PP, with core potentials. The valence is correlated, with any shells just under it. It isn't extrapolated to a complete basis.", "plane_waves": "Four functionals that are used on metals' surfaces are shown for comparison, and enter no rate. They are PAW single points on the same structures and spins, with 10 Å or more between periodic images, and cutoffs centred on 510 or 570 eV. RPBE has no dispersion, and optB88-vdW is close kin to rev-vdW-DF2, so their agreement shows little.", "thermal_terms": "An ideal gas of rigid rotors with unscaled harmonic vibrations, in one conformer. The entropy of modes under about 100 cm⁻¹ is damped by Grimme's formula. All the methods share these terms, and the spin–orbit shift.", "charges_and_bond_orders": "Intrinsic charges come from the DFT code's own form of intrinsic atomic orbitals, and bond orders are Wiberg–Mayer indices in similar orbitals.", "rates": "A channel with a saddle has transition-state theory's rate, with no tunnelling. One without is a rough ceiling, as no path was calculated: the equilibrium constant, times the rate at which its products would rejoin at every collision of hard spheres 5 Å across. That ceiling and kT/h cap every channel. A barrier to rejoining, a change of spin or the need to line up can make the real rate lower by powers of ten. Each is then slowed to 100 Pa of N2 by Lindemann and Hinshelwood's formula, with strong collisions and harmonic states. They're forward rates alone, and an error of 10 kJ/mol changes one 8-fold at 300 °C. The shared entropies' error can be tenfold too, and isn't in the spread."}, "check_against_measurements": "On 30 measured transition metals' bond enthalpies (nearly all to F, Cl or methyl, and none of them to Zr or Hf), ωB97M-V is off by a mean of 18 kJ/mol (4.8%), and passes the marks that were set beforehand. Those had too few cases like this molecule's fastest channel to check it. Against 5 measured rates of silanes' and aluminium alkyls' eliminations at high pressure, the rates were off by a mean factor of 18.1 in ωB97M-V, 19.8 in PBE0-D3(BJ) and 86.0 in r²SCAN-D4. As free-energy barriers, in ωB97M-V, 8 differences between them of over 0.2 eV (0.68 on average) were 29% off, and 100% had the right sign. So ωB97M-V missed our pass mark (tenfold, with differences under 50% off and 85% right in sign). No transition metal's rate was checked, nor the slowing at low pressure.", "searched": {"starts_of_the_molecule": 20, "channels_ranked_by_the_learned_potential": 3, "saddles_sought": 0, "saddles_that_it_found": 0}, "doubts": ["Some of these results are doubtful; see the notes after them."], "channels": [{"reaction": "WO2Br → WO2 + Br", "how": "a ligand leaves the metal", "products_less_the_molecule": {"enthalpy_at_298_K_kJ_per_mol": {"ωB97M-V": 396.3, "PBE0-D3(BJ)": 410.5, "r²SCAN-D4": 418.1, "ωB97M(2)": 406.5, "CCSD(T)": 389.0}, "agreement": "They agree on its sign, and span 29 kJ/mol, or 7% of ωB97M-V's.", "spin–orbit_shift_within_those_kJ_per_mol (self-consistent two-component PBE0's)": -16.7, "PBE0-D3(BJ)_entropy_at_298_K_and_1_bar_J_per_mol_K": 109}, "ceiling_on_the_forward_rate_at_300_°C": {"log10_per_s_in_100_Pa_of_N2": {"ωB97M-V": -22.9, "PBE0-D3(BJ)": -24.1, "r²SCAN-D4": -24.7, "ωB97M(2)": -23.7, "CCSD(T)": -22.2}, "in_ωB97M-V": {"at_high_pressure": {"log10_per_s": -20.7, "Arrhenius_energy_kJ_per_mol": 395, "log10_of_the_prefactor_per_s": 15.3}, "log10_of_the_share_of_10_Pa_of_this_reactant_that_this_step_alone_would_split_at_equilibrium": -13.2}}}, {"reaction": "WO2Br → WOBr + O", "how": "a ligand leaves the metal", "products_less_the_molecule": {"enthalpy_at_298_K_kJ_per_mol": {"ωB97M-V": 666.6, "PBE0-D3(BJ)": 662.4, "r²SCAN-D4": 700.9, "ωB97M(2)": 693.7, "CCSD(T)": 683.3}, "agreement": "They agree on its sign, and span 38 kJ/mol, or 6% of ωB97M-V's.", "the_same_in_plane_waves": {"rev-vdW-DF2": 744.7, "r²SCAN+rVV10": 702.6, "optB88-vdW": 734.1, "RPBE": 696.4}, "spin–orbit_shift_within_those_kJ_per_mol (self-consistent two-component PBE0's)": -2.8, "PBE0-D3(BJ)_entropy_at_298_K_and_1_bar_J_per_mol_K": 142}, "ceiling_on_the_forward_rate_at_300_°C": {"log10_per_s_in_100_Pa_of_N2": {"ωB97M-V": -46.2, "PBE0-D3(BJ)": -45.8, "r²SCAN-D4": -49.2, "ωB97M(2)": -48.6, "CCSD(T)": -47.6}, "in_ωB97M-V": {"at_high_pressure": {"log10_per_s": -43.3, "Arrhenius_energy_kJ_per_mol": 666, "log10_of_the_prefactor_per_s": 17.4}, "log10_of_the_share_of_10_Pa_of_this_reactant_that_this_step_alone_would_split_at_equilibrium": -24.6}}}], "these_channels_together": {"conditions": "10 Pa of the vapour in 100 Pa of N2. In ωB97M-V at 300 °C the fastest is WO2Br → WO2 + Br, which has only a ceiling. It's for single molecules, with no oligomer counted.", "fastest_of_them_at_300_°C": "the same in every method", "log10_of_the_ceiling_on_the_forward_rate_per_s": {"100 °C": {"ωB97M-V": -41.7, "PBE0-D3(BJ)": -43.6, "r²SCAN-D4": -44.6, "ωB97M(2)": -43.1, "CCSD(T)": -40.7}, "200 °C": {"ωB97M-V": -30.2, "PBE0-D3(BJ)": -31.7, "r²SCAN-D4": -32.5, "ωB97M(2)": -31.3, "CCSD(T)": -29.5}, "300 °C": {"ωB97M-V": -22.9, "PBE0-D3(BJ)": -24.1, "r²SCAN-D4": -24.7, "ωB97M(2)": -23.7, "CCSD(T)": -22.2}, "400 °C": {"ωB97M-V": -17.7, "PBE0-D3(BJ)": -18.8, "r²SCAN-D4": -19.3, "ωB97M(2)": -18.5, "CCSD(T)": -17.2}}, "spread_across_methods_in_powers_of_ten": {"100 °C": 3.9, "200 °C": 3.1, "300 °C": 2.5, "400 °C": 2.1}, "°C_at_which_the_ceiling_on_the_forward_rate_reaches_0.01_per_s": {"ωB97M-V": "over 800", "PBE0-D3(BJ)": "over 800", "r²SCAN-D4": "over 800", "ωB97M(2)": "over 800", "CCSD(T)": "over 800"}, "°C_at_which_WO2Br → WO2 + Br_alone_would_split_1%_of_10_Pa_of_its_reactant_at_equilibrium": {"ωB97M-V": "over 800", "PBE0-D3(BJ)": "over 800", "r²SCAN-D4": "over 800", "ωB97M(2)": "over 800", "CCSD(T)": "over 800"}}, "species": [{"species": "WO2Br", "spin_in_ωB97M-V": "doublet", "spins_relaxed_in_DFT": ["doublet"], "in_PBE0-D3(BJ)": {"ligands": [{"ligand": "Br", "count": 1, "distances_Å": {"W–Br": [2.405]}, "summed_bond_order": 0.9, "intrinsic_charge_e": -0.34}, {"ligand": "O", "count": 2, "distances_Å": {"W–O": [1.692]}, "summed_bond_order": 1.89, "intrinsic_charge_e": -0.56}], "centre's_charge_e": {"intrinsic": 1.46, "Bader": 2.27}, "dipole_moment_D": 2.51, "highest_filled_level_eV": -7.84, "orbital_gap_eV": 3.98, "zero_point_energy_kJ_per_mol": 17.5, "entropy_at_298_K_J_per_mol_K": 339, "atoms_Å": "W 0.000 0.000 0.000; Br -2.322 0.497 0.376; O 0.442 -1.197 -1.111; O 1.148 1.243 0.024"}}, {"species": "WO2", "spin_in_ωB97M-V": "broken-symmetry singlet", "spins_relaxed_in_DFT": ["singlet", "triplet"], "other_low_spins'_electronic_energies_over_it_kJ_per_mol": {"triplet": {"ωB97M-V": 20.7, "PBE0-D3(BJ)": 12.4, "r²SCAN-D4": 12.0, "ωB97M(2)": 24.8}}, "in_PBE0-D3(BJ)": {"ligands": [{"ligand": "O", "count": 2, "distances_Å": {"W–O": [1.678]}, "summed_bond_order": 2.07, "intrinsic_charge_e": -0.52}], "centre's_charge_e": {"intrinsic": 1.04, "Bader": 1.71}, "atoms_Å": "W 0.000 0.000 0.000; O 0.652 0.683 1.387; O 0.245 -1.656 0.117"}}, {"species": "Br", "spin_in_ωB97M-V": "doublet"}, {"species": "WOBr", "spin_in_ωB97M-V": "quartet", "spins_relaxed_in_DFT": ["doublet", "quartet"], "other_low_spins'_electronic_energies_over_it_kJ_per_mol": {"broken-symmetry doublet": {"ωB97M-V": 46.5, "PBE0-D3(BJ)": 55.5, "r²SCAN-D4": 36.9, "ωB97M(2)": 53.0}}, "in_PBE0-D3(BJ)": {"ligands": [{"ligand": "Br", "count": 1, "distances_Å": {"W–Br": [2.437]}, "summed_bond_order": 0.84, "intrinsic_charge_e": -0.44}, {"ligand": "O", "count": 1, "distances_Å": {"W–O": [1.68]}, "summed_bond_order": 2.06, "intrinsic_charge_e": -0.52}], "centre's_charge_e": {"intrinsic": 0.96, "Bader": 1.46}, "atoms_Å": "W 0.000 0.000 0.000; Br 1.768 1.442 0.856; O -1.095 -0.108 -1.270"}}, {"species": "O", "spin_in_ωB97M-V": "triplet", "other_low_spins'_electronic_energies_over_it_kJ_per_mol": {"broken-symmetry singlet": {"ωB97M-V": 85.8, "PBE0-D3(BJ)": 72.3, "r²SCAN-D4": 61.5, "ωB97M(2)": 87.5}}}], "relaxed_again_in_plane_waves": {"method": "From the same search, relaxed in rev-vdW-DF2 with the spin held, and with vibrations by finite differences. Its entropy is harmonic, at 1 bar, with softer modes raised to 50 cm⁻¹.", "species": [{"species": "WO2Br", "in_rev-vdW-DF2": {"spin": "doublet", "entropy_at_298_K_J_per_mol_K": 341, "wavenumbers_cm⁻¹_(imaginary_as_negative)": "105 140 250 348 961 1005"}}]}, "notes_on_the_results": {"doubts": ["In ωB97M-V, WO2 is a mixture of spins (⟨S²⟩ is 0.44, against 0.00 for a pure singlet), and its energy isn't corrected for that."]}, "run_times": ["search over shapes, conformers and spins, with the learned potential OrbMol-v2, 3 runs (3 to 4 atoms): 15 to 23 s each on 4 vCPUs (AMD EPYC, Intel Xeon).", "rev-vdW-DF2 relaxations and vibrations in plane waves, in the DFT code (4 atoms): 1,042 s on 8 vCPUs (AMD EPYC).", "single points in four functionals in plane waves, in the DFT code, 6 runs (1 to 4 atoms): 57 to 320 s each on 8 vCPUs (AMD EPYC, Intel Xeon).", "PBE0-D3(BJ) relaxations and vibrations, in the DFT code, 5 runs (1 to 4 atoms): 6 to 3,476 s each on 4 vCPUs (AMD EPYC, Intel Xeon).", "single points in four functionals, with PBE0's charges and bond orders, in the DFT code, 8 runs (1 to 4 atoms): 4 to 882 s each on 4 vCPUs (AMD EPYC, Intel Xeon).", "survey of the ways to fall apart, with the learned potential OrbMol-v2 (4 atoms): 28 s on 4 vCPUs (AMD EPYC).", "PBE0 single points without and with spin–orbit coupling, in the DFT code, 5 runs (1 to 4 atoms): 3 to 93 s each on 4 vCPUs (AMD EPYC, Intel Xeon).", "CCSD(T) in a triple-zeta basis, and MP2 in a quadruple-zeta one, in the DFT code, 3 runs (3 to 4 atoms): 17 to 198 s each on 8 vCPUs (AMD EPYC, Intel Xeon).", "CCSD(T) in a triple-zeta basis, and MP2 in a quadruple-zeta one, in the DFT code, 2 runs (1 atoms): 3 to 4 s each on 4 vCPUs (AMD EPYC)."]}